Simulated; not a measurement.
{"material": "Rh2Si", "space_group": "Pnma (62)", "method": "Plane-wave PAW DFT in our DFT code, on a perfect, fully ordered crystal, which may really be disordered, or stable only at another pressure or temperature. The main method, r²SCAN, relaxed it at 0 K within its space group, and searched its primitive cell for a lower electronic or magnetic state. Its Fermi surface is in r²SCAN, PBEsol, LAK (the meta-GGA of Lebeda, Aschebrock and Kümmel), HSE06 and r²SCAN with spin–orbit coupling, all from that structure and any moments, with no further search. Spin–orbit coupling is left out unless it's named. The interpolated bands were cut into sheets at a row of energies, for a thermal mean at 295 K, and Chambers's formula was summed over the electrons' semiclassical orbits on them, without magnetic breakdown. Except in any section on phonons, the scattering isn't calculated. Every state is assumed to have either the same mean free path λ or the same relaxation time, whose size then cancels from the weak-field Hall coefficient. In r²SCAN, PBEsol, LAK, HSE06 and r²SCAN with spin–orbit coupling the sheets are the program's coarser ones, since the run with the usual ones failed. The Hall tensors for assumed scattering in r²SCAN, PBEsol, LAK, HSE06 and r²SCAN with spin–orbit coupling, at 295 K, and any bands' parts of them, come instead from further runs, in which our own code summed the weak-field limit of Chambers's formula over the sheets' triangles, with no orbits. Those sheets were cut at the usual accuracy, though in r²SCAN, PBEsol and r²SCAN with spin–orbit coupling without the program's optional refinement.", "definitions": "The Hall tensor R is that of E = (R B) × J, and is negative for electrons. Its mean is a third of its trace. The Hall density is 1/|eR|, from that mean, and counts the carriers only for a single round pocket. ρλ is the resistivity times an equal path, and its mean is that of the mean conductivity. The Hall mobility is the size of the mean R over the mean resistivity, so in an anisotropic metal it mixes directions. It's left out where the anisotropy is extreme, or puts it above the mobility for every choice of axes. The ballistic conductance is per area of the named plane. x lies along a, y in the plane of a and b, and z at right angles to both.", "tests": "Our tests, as shares of a Hall tensor's largest component (or of 0.5e-10 m³/C, if that is more), for assumed scattering: in the main method, finer meshes and sheets moved about 4,000 metals' tensors at 0 K by a median 0.3%, about one in 100 by over 10%, and the worst by 56%. Our own sum over the triangles stands in for the orbits where the usual sheets failed, where ρλ differs over tenfold between directions, or where the tensors at 0 and 295 K lie very far apart. In PBEsol, VASP with BoltzTraP2 repeated 131 cells of up to 8 atoms within a median 2.5% for equal paths and 5% for equal times, though a tenth were over about 20% off, and the worst 73%. The finer settings moved the mean transverse magnetoresistance at 100 T nm by a median 0.3% of itself and up to 20%, where it's over 0.001%. HSE06's k-mesh is twice as coarse as the others', and neither it nor the phonons' meshes were tested.", "lab_check": "Our Hall coefficients missed their lab check, which was fixed beforehand for equal paths. In 15 nonmagnetic compounds at room temperature, two of them silicides and none an aluminide, the main method's differed from the measured ones by a median 59%, with one sign wrong, and 5 of 14 elements' signs were wrong too. For equal times the compounds' differed by 57%, with no sign wrong. With the phonons' own scattering they differed by 39%, with no sign wrong, in the 14 that gave a value. Most of the measurements are of films or were read off figures, and three doubtful ones were left out. Other studies of three of our worst misses, which we looked for only afterwards, differ from those used by up to tenfold and lie nearer to ours, so these figures may overstate our errors up to twofold.", "series": ["The Rh–Si system: Hall coefficients", "Crystals in Pnma with 4+4 Rh and 4 X in the primitive cell: Hall coefficients", "Crystals in Pnma with 4 Si and 4+4 X in the primitive cell: Hall coefficients"], "doubts": ["Some of these results are doubtful; see the notes after them."], "with_the_phonons'_scattering": "Its phonons weren't calculated, so its stability is unchecked too.", "Hall_coefficient_at_295_K_for_assumed_scattering_1e-10_m3_C": {"r²SCAN": {"equal_mean_free_paths": {"field along a": 0.353, "field along b": -2.11, "field along c": -3.32, "mean": -1.69}, "equal_relaxation_times": {"field along a": 0.754, "field along b": -2.6, "field along c": -2.94, "mean": -1.59}}, "PBEsol": {"equal_mean_free_paths": {"field along a": 0.292, "field along b": -2.11, "field along c": -3.38, "mean": -1.74}, "equal_relaxation_times": {"field along a": 0.87, "field along b": -2.45, "field along c": -2.91, "mean": -1.5}}, "LAK": {"equal_mean_free_paths": {"field along a": 0.397, "field along b": -2.05, "field along c": -3.25, "mean": -1.63}, "equal_relaxation_times": {"field along a": 0.737, "field along b": -2.58, "field along c": -2.92, "mean": -1.59}}, "HSE06": {"equal_mean_free_paths": {"field along a": 0.663, "field along b": -2.59, "field along c": -4.14, "mean": -2.02}, "equal_relaxation_times": {"field along a": -0.272, "field along b": -3.26, "field along c": -3.88, "mean": -2.47}}, "r²SCAN with spin–orbit coupling": {"equal_mean_free_paths": {"field along a": -0.039, "field along b": -2.25, "field along c": -2.88, "mean": -1.72}, "equal_relaxation_times": {"field along a": 0.399, "field along b": -3.35, "field along c": -2.81, "mean": -1.92}}}, "its_mean_for_equal_paths": {"sign": "All 5 methods with a value have it negative, though they share that assumption.", "range_across_methods_1e-10_m3_C": 0.39, "as_percent_of_their_mean_size": 22.0}, "from_that_mean": {"r²SCAN": {"sign": "as of electrons", "Hall_density_1e22_per_cm3": 3.69, "Hall_density_per_atom": 0.485, "Hall_mobility_for_each_nm_of_path_cm2_V_s": 1.21}, "PBEsol": {"sign": "as of electrons", "Hall_density_1e22_per_cm3": 3.6, "Hall_density_per_atom": 0.473, "Hall_mobility_for_each_nm_of_path_cm2_V_s": 1.27}, "LAK": {"sign": "as of electrons", "Hall_density_1e22_per_cm3": 3.82, "Hall_density_per_atom": 0.502, "Hall_mobility_for_each_nm_of_path_cm2_V_s": 1.15}, "HSE06": {"sign": "as of electrons", "Hall_density_1e22_per_cm3": 3.09, "Hall_density_per_atom": 0.406, "Hall_mobility_for_each_nm_of_path_cm2_V_s": 1.26}, "r²SCAN with spin–orbit coupling": {"sign": "as of electrons", "Hall_density_1e22_per_cm3": 3.62, "Hall_density_per_atom": 0.476, "Hall_mobility_for_each_nm_of_path_cm2_V_s": 1.16}}, "by_band_in_r²SCAN_for_equal_paths": {"about": "The bands near the Fermi level, upwards in energy, but for those with next to no part. Two that a screw axis sticks together on a face of the zone count as one.", "bands": [{"percent_of_the_conductivity": 0.1, "part_of_the_mean_Hall_coefficient_1e-10_m3_C": 0.031}, {"percent_of_the_conductivity": 47.1, "part_of_the_mean_Hall_coefficient_1e-10_m3_C": 3.12}, {"percent_of_the_conductivity": 52.8, "part_of_the_mean_Hall_coefficient_1e-10_m3_C": -4.84}]}, "magnetoresistance": {"about": "The rise of the resistivity in a field, in % and to no finer than 0.001, for equal paths. It depends only on the field times the path. A mean is over fields and currents along x, y and z. These values have no lab check.", "transverse_mean": {"r²SCAN": {"100 T nm": 3.0, "1000 T nm": 69.0}, "PBEsol": {"100 T nm": 3.0, "1000 T nm": 68.0}, "LAK": {"100 T nm": 3.0, "1000 T nm": 70.0}, "HSE06": {"100 T nm": 2.9, "1000 T nm": 67.0}, "r²SCAN with spin–orbit coupling": {"100 T nm": 3.1, "1000 T nm": 73.0}}, "longitudinal_mean": {"r²SCAN": {"100 T nm": 1.3, "1000 T nm": 23.0}, "PBEsol": {"100 T nm": 1.3, "1000 T nm": 23.0}, "LAK": {"100 T nm": 1.3, "1000 T nm": 24.0}, "HSE06": {"100 T nm": 1.3, "1000 T nm": 22.0}, "r²SCAN with spin–orbit coupling": {"100 T nm": 1.0, "1000 T nm": 20.0}}, "in_r²SCAN_at_100_T_nm": {"field along x": {"current along x": 1.6, "current along y": 3.4, "current along z": 3.5}, "field along y": {"current along x": 3.5, "current along y": 1.3, "current along z": 2.5}, "field along z": {"current along x": 2.8, "current along y": 2.2, "current along z": 1.1}}}, "Fermi_surface": {"r²SCAN": {"rho_lambda_1e-16_ohm_m2": {"along a": 15.5, "along b": 15.9, "along c": 11.4, "mean": 13.9}, "mean_speed_1e5_m_s": 2.8, "ballistic_conductance_1e15_S_m2": {"(001)": 0.591, "(100)": 0.505, "(010)": 0.488, "(110)": 0.492, "(101)": 0.549, "(011)": 0.53, "(111)": 0.517}}, "PBEsol": {"rho_lambda_1e-16_ohm_m2": {"along a": 14.7, "along b": 15.8, "along c": 11.3, "mean": 13.6}, "mean_speed_1e5_m_s": 2.67, "ballistic_conductance_1e15_S_m2": {"(001)": 0.599, "(100)": 0.527, "(010)": 0.494, "(110)": 0.501, "(101)": 0.565, "(011)": 0.539, "(111)": 0.526}}, "LAK": {"rho_lambda_1e-16_ohm_m2": {"along a": 16.1, "along b": 16.0, "along c": 11.5, "mean": 14.2}, "mean_speed_1e5_m_s": 2.82, "ballistic_conductance_1e15_S_m2": {"(001)": 0.585, "(100)": 0.488, "(010)": 0.482, "(110)": 0.485, "(101)": 0.536, "(011)": 0.523, "(111)": 0.51}}, "HSE06": {"rho_lambda_1e-16_ohm_m2": {"along a": 18.3, "along b": 17.5, "along c": 13.4, "mean": 16.1}, "mean_speed_1e5_m_s": 3.56, "ballistic_conductance_1e15_S_m2": {"(001)": 0.512, "(100)": 0.428, "(010)": 0.43, "(110)": 0.437, "(101)": 0.466, "(011)": 0.465, "(111)": 0.456}}, "r²SCAN with spin–orbit coupling": {"rho_lambda_1e-16_ohm_m2": {"along a": 16.4, "along b": 16.4, "along c": 12.6, "mean": 14.9}, "mean_speed_1e5_m_s": 2.63, "ballistic_conductance_1e15_S_m2": {"(001)": 0.541, "(100)": 0.475, "(010)": 0.464, "(110)": 0.47, "(101)": 0.508, "(011)": 0.5, "(111)": 0.488}}}, "at_0_K": {"Hall_coefficient_1e-10_m3_C": {"r²SCAN": {"equal_mean_free_paths": {"field along a": 0.012, "field along b": -2.39, "field along c": -3.19, "mean": -1.86}, "equal_relaxation_times": {"field along a": 0.464, "field along b": -2.98, "field along c": -2.86, "mean": -1.79}}}, "largest_change_of_a_component_with_finer_meshes_and_sheets_in_r²SCAN": {"equal_mean_free_paths": {"1e-10_m3_C": 0.005, "percent_of_the_largest_component": 0.2}, "equal_relaxation_times": {"1e-10_m3_C": 0.011, "percent_of_the_largest_component": 0.4}}}, "copper_calculated_likewise": {"Hall_coefficient_at_295_K_1e-10_m3_C": {"with_the_phonons'_scattering": {"r²SCAN": -0.399, "PBEsol": -0.389, "RPBE": -0.477}, "equal_mean_free_paths": {"r²SCAN": -0.357, "PBEsol": -0.358, "LAK": -0.35, "HSE06": -0.375}, "equal_relaxation_times": {"r²SCAN": -0.452, "PBEsol": -0.453, "LAK": -0.444, "HSE06": -0.472}}, "transverse_magnetoresistance_at_100_T_nm_percent": {"r²SCAN": 0.027, "PBEsol": 0.027, "LAK": 0.027, "HSE06": 0.028}}, "structure_in_r²SCAN": {"conventional_cell": {"lengths_A": [5.4601, 3.9227, 7.3621], "angles_deg": [90.0, 90.0, 90.0]}, "primitive_vectors_A": [[5.4601, 0.0, 0.0], [0.0, 3.9227, 0.0], [0.0, 0.0, 7.3621]], "fractional_sites": [["Si", 0.7764, 0.25, 0.3936], ["Si", 0.2236, 0.75, 0.6064], ["Si", 0.2764, 0.25, 0.1064], ["Si", 0.7236, 0.75, 0.8936], ["Rh", 0.0265, 0.75, 0.3041], ["Rh", 0.9735, 0.25, 0.6959], ["Rh", 0.5265, 0.75, 0.1959], ["Rh", 0.4735, 0.25, 0.8041], ["Rh", 0.3414, 0.25, 0.43], ["Rh", 0.6586, 0.75, 0.57], ["Rh", 0.8414, 0.25, 0.07], ["Rh", 0.1586, 0.75, 0.93]]}, "notes_on_the_results": {"doubts": ["In HSE06 the program warned of a possible lower state, with a gap or unpaired spins, though true metals can get that warning too. None was searched for.", "In r²SCAN its bands' parts of the mean Hall coefficient for equal paths nearly cancel, so unequal scattering could change even its sign."]}, "run_times": ["r²SCAN relaxation of the crystal, with a search for lower electronic states, in our DFT code (12 atoms): 166 s on 16 vCPUs (AMD EPYC).", "r²SCAN Fermi sheets at 295 K, with their orbits in a magnetic field, in our DFT code, in which at least one calculation stopped for want of memory: 242 s on 16 vCPUs (Intel Xeon).", "r²SCAN Fermi sheets at 295 K, with their orbits in a magnetic field, in our DFT code (12 atoms): 134 s on 16 vCPUs (Intel Xeon).", "r²SCAN Fermi sheets at 0 K, with their orbits in a magnetic field, in our DFT code, 2 runs (12 atoms): 33 to 62 s each on 16 vCPUs (AMD EPYC).", "PBEsol Fermi sheets at 295 K, with their orbits in a magnetic field, in our DFT code, in which at least one calculation stopped for want of memory: 110 s on 16 vCPUs (AMD EPYC).", "PBEsol Fermi sheets at 295 K, with their orbits in a magnetic field, in our DFT code (12 atoms): 132 s on 16 vCPUs (Intel Xeon).", "LAK Fermi sheets at 295 K, with their orbits in a magnetic field, in our DFT code, in which at least one calculation stopped for want of memory: 306 s on 16 vCPUs (Intel Xeon).", "LAK Fermi sheets at 295 K, with their orbits in a magnetic field, in our DFT code (12 atoms): 156 s on 16 vCPUs (Intel Xeon).", "HSE06 Fermi sheets at 295 K, with their orbits in a magnetic field, in our DFT code, in which at least one calculation stopped for want of memory: 526 s on 16 vCPUs (Intel Xeon).", "HSE06 Fermi sheets at 295 K, with their orbits in a magnetic field, in our DFT code (12 atoms): 133 s on 16 vCPUs (Intel Xeon).", "r²SCAN with spin–orbit coupling Fermi sheets at 295 K, with their orbits in a magnetic field, in our DFT code, in which at least one calculation stopped for want of memory: 447 s on 16 vCPUs (Intel Xeon).", "r²SCAN with spin–orbit coupling Fermi sheets at 295 K, with their orbits in a magnetic field, in our DFT code (12 atoms): 448 s on 16 vCPUs (Intel Xeon).", "r²SCAN Fermi sheets at 295 K, for the sum over their triangles, in our DFT code (12 atoms): 44 s on 16 vCPUs (AMD EPYC).", "PBEsol Fermi sheets at 295 K, for the sum over their triangles, in our DFT code (12 atoms): 69 s on 16 vCPUs (Intel Xeon).", "LAK Fermi sheets at 295 K, for the sum over their triangles, in our DFT code, 2 runs (12 atoms): 49 to 253 s each on 16 vCPUs (AMD EPYC).", "HSE06 Fermi sheets at 295 K, for the sum over their triangles, in our DFT code, 2 runs (12 atoms): 117 to 467 s each on 16 vCPUs (AMD EPYC).", "r²SCAN with spin–orbit coupling Fermi sheets at 295 K, for the sum over their triangles, in our DFT code, in which at least one calculation stopped for want of memory: 291 s on 16 vCPUs (Intel Xeon).", "r²SCAN with spin–orbit coupling Fermi sheets at 295 K, for the sum over their triangles, in our DFT code (12 atoms): 92 s on 32 vCPUs (AMD EPYC)."]}